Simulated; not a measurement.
{"formula": "Ca2RhGa3", "space_group": "P6_3/mmc", "property": "plasma frequency and Fermi velocity", "method": {"name": "r²SCAN", "program": "The DFT code and BoltzTraP2 26.3.1", "known_error": "In our tests on 28 metals, its plasma frequencies missed the measured ones by 13% in the median and were mostly too high, most of all in the magnets Fe and FeSn, at 1.7 and 2.6 times the measured."}, "notes": ["BoltzTraP2 interpolated the bands from 95 irreducible k-points. The sums over the Fermi surface are at 300 K, without spin–orbit coupling. The plasma frequency is Drude's, unscreened. All electrons are taken to have one mean free path λ, which isn't calculated. Correlations that make electrons heavier are left out."], "values": {"plasma_frequency_eV": 4.05, "rms_fermi_velocity_1e5_m_per_s": 5.5, "resistivity_times_mean_free_path_1e-16_ohm_m2": 17.2, "lowest_plasma_frequency_eV": 3.7, "highest_plasma_frequency_eV": 4.22, "resistivity_times_mean_free_path_along_best_axis_1e-16_ohm_m2": 15.4, "resistivity_times_mean_free_path_along_worst_axis_1e-16_ohm_m2": 22.7}, "structure": {"cell": {"a": 5.495, "c": 8.709}, "sites": [["Ca", "4f", "1/3", "2/3", 0.054], ["Rh", "2a", 0, 0, 0], ["Ga", "6h", 0.8384, 0.6768, 0.25]], "relaxed_in": "r²SCAN", "starting_structure": "a calculated one from the Alexandria database"}, "ground_state": {"method": "r²SCAN", "program": "dft", "energy_above_hull_meV_per_atom": 1, "magnetic_order": "none"}, "notes_on_the_results": {"notes": ["The plasma frequency is 4.22 eV in the ab plane and 3.70 along c, with a root mean square of 4.05. On their own k-mesh, these sums have 0.39 states per eV and atom at the Fermi level.", "The resistivity times λ is 15.4 × 10⁻¹⁶ Ω m² in the ab plane and 22.7 along c, with a harmonic mean of 17.2."]}, "run_times": {"this_property": ["r²SCAN single point with band energies (12 atoms, 245 k-points, bands at 48 k-points): 18 s on 4 vCPUs (AMD EPYC).", "r²SCAN single point with band energies, 2 runs (12 atoms, 245 k-points): 10 s (bands at 95 k-points) and 25 s (bands at 320 k-points) on 16 vCPUs (AMD EPYC).", "BoltzTraP2, band interpolation and Boltzmann transport, 2 runs (12 atoms, 6 bands): 3 s (48 irreducible k-points) and 4 s (95 irreducible k-points) on 4 vCPUs (AMD EPYC).", "Together these used 11 vCPU-minutes."]}}